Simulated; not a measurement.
{"formula": "GeSe", "space_group": "Pnma", "property": "relaxed structure and ground state", "method": {"name": "vdW-DF2", "program": "VASP 6.6.1", "in_general": "The crystal is relaxed with density functional theory in VASP, a plane-wave PAW code, using vdW-DF2, a nonlocal van der Waals functional, with spin. DFT starts from a learned potential's guess (PET-MAD or PET-OMat) where that lies near the starting structure, and from the starting structure too where the guess goes far. A few collinear magnetic orders are tried wherever a moment survives, and the relaxation keeps the starting symmetry unless such an order lowers it. All this is at 0 K, for perfectly ordered crystals, without zero-point energy, spin–orbit coupling or a Hubbard U. VASP gives the energies, forces and stresses, and our own optimiser moves the atoms and the cell, with the stress corrected for the finite cutoff."}, "structure": {"cell": {"a": 11.97, "b": 4, "c": 4.85}, "sites": [["Ge", "4c", 0.1338, 0.25, 0.1554], ["Se", "4c", 0.3504, 0.25, 1.0205]], "relaxed_in": "vdW-DF2", "starting_structure": "a measured one from the Crystallography Open Database", "before_relaxation": {"space_group": "Pnma", "cell": {"a": 10.79, "b": 3.82, "c": 4.38}, "sites": [["Ge", "4c", 0.121, 0.25, 0.106], ["Se", "4c", 0.352, 0.25, 0.997]]}}, "values": {"volume_Å3_per_atom": 29.03, "density_g_per_cm3": 4.34, "formation_energy_eV_per_atom": -0.306, "band_gap_eV": 1.13, "least_direct_gap_eV": 1.15, "magnetic_order": "none"}, "measured": ["Measured at an unlisted temperature: a = 10.790 Å, b = 3.820 Å and c = 4.380 Å (Okazaki, Journal of the Physical Society of Japan 13, 1151, 1958; COD 1528768). The relaxed volume is 28.6% larger. In the measured cell, the relaxed fractional coordinates put every atom within 0.26 Å of its measured place."], "notes_on_the_results": {"notes": ["Relaxed GeSe: space group Pnma, 8 atoms in the primitive cell, 29.03 Å³ per atom, 4.34 g/cm³", "Neighbours: Ge has 3 Se (1 at 2.67 and 2 at 2.68 Å) [GeSe₃ trigonal pyramid]. Se has 3 Ge (1 at 2.67 and 2 at 2.68 Å). The shortest Ge–Ge distance is 4.00 Å.", "The strongest bonds, judged by their lengths, form layers, and the shortest contact between those is Ge–Se at 3.74 Å.", "DFT ends in this structure both from the starting structure and from a learned potential's guess.", "Formation energy: −0.306 eV per atom, from Ge (space group Fd-3m) and trigonal Se (space group P3_121).", "Magnetism: no moments survive from a start with parallel spins.", "Band gap (vdW-DF2): 1.13 eV, indirect, from a point near k = (0, 0, 0.36) to a point near k = (0, 0, 0.4). At their nearest, the two edges' k-points lie 0.05 Å⁻¹ apart. The least direct gap is 1.15 eV, at a point near k = (0, 0, 0.38). Here k is in the reciprocal axes of the conventional cell."]}, "run_times": {"this_calculation": ["VASP, vdW-DF2 single point, 2 runs (8 atoms, spin-polarised, light settings): 28 s (24 k-points) and 33 s (32 k-points) on 16 vCPUs (Intel Xeon).", "The learned potential PET-OMat, finite-difference Hessian to precondition DFT's relaxation, 4 runs (8 atoms): 8 to 15 s each on 4 vCPUs (Intel Xeon), summing to 49 s.", "VASP, vdW-DF2 relaxation, 4 runs (8 atoms): from 1.9 min (24 k-points, 4 steps) to 3.7 min (80 k-points, 5 steps) on 16 vCPUs, summing to 12 min.", "VASP, vdW-DF2 single point with band energies (8 atoms, 40 k-points, bands at 113 k-points): 1.8 min on 16 vCPUs (AMD EPYC).", "Together these used 4.0 vCPU-hours."]}}